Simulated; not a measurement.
{"formula": "Ca2Ta2O7", "space_group": "C2/m", "property": "point defect", "of": {"defect": "W on Ta's site"}, "method": {"name": "r²SCAN supercell at one k-point, searched from several starting structures in PBEsol, relaxed in VASP, given its energies by single points in our DFT code, corrected for its size, and set against HSE06's band edges", "program": "VASP 6.6.1 for the supercells' structures, with our DFT code for their energies, our DFT code for the band edges and the permittivity, our DFT code for the search for higher spins, and pydefect 0.10.1 for the correction", "known_error": "Twenty donors' levels were 0.15 eV from measured ones on average, but the seven deeper than 0.1 eV were 0.4 off and the worst 1.4; formation energies were 0.5 eV off for Schottky and Frenkel pairs, nearly all in halides, and a like calculation of neutral oxygen vacancies was 0.8 eV off. All those tests but the oxygen vacancies' had VASP's energies for the supercells, and not our DFT code's. For those energies the cells weren't relaxed again in our DFT code, which would usually change the energies only slightly. A capture's relaxation and emission peak are more sensitive to that."}, "notes": ["Charges from +1 to −3 were calculated, in a supercell of 66 atoms whose images lie 9.7 Å apart. There, at one mean-value k-point, away from Γ, VASP relaxed 20 defect structures with PBEsol, and then, with r²SCAN, the best at each charge that the defect held. A relaxation stops, often at its first step in the second functional, once it is predicted to gain under 4 meV more in the first or 8 meV in the second, and that gain is counted. One that runs out of steps may have up to 50 meV left. The size correction (after Kumagai and Oba) uses a static permittivity of 6.7 to 14.2 by axis.", "Where W has a partly filled d or f shell, its levels are less sure, since r²SCAN misplaces such a shell.", "Spin–orbit coupling is left out, though it is strong in the 5d shell of W, so any level or spin that involves that shell is less sure.", "The remaining notes are on the crystal's structure and ground state.", "In a wide-gap oxide of Ti, V, Nb, Ta, Mo or W, the gap in r²SCAN is typically 0 to 15% below the measured edge of absorption, by our tests."], "caution": "Some of these results are doubtful; see the notes after them.", "values": {"host_band_gap_eV": 6.25, "stable_charges": [1, 0, -1, -2], "further_charges_may_be_stable": true, "transition_levels": [{"charges": "+1/0", "above_valence_band_eV": 4.29, "below_conduction_band_eV": 1.96}, {"charges": "0/-1", "above_valence_band_eV": 5.28, "below_conduction_band_eV": 0.97}, {"charges": "-1/-2", "above_valence_band_eV": 5.76, "below_conduction_band_eV": 0.49}], "formation_energy_with_fermi_level_at_valence_band_top_eV": {"+1": -3.49, "0": 0.8, "-1": 6.08, "-2": 11.83}, "formation_energy_with_fermi_level_in_mid_gap_eV": -0.37, "growth_for_these_energies": {"favours_the_defect": "most", "chemical_potentials_from_elements_at_0_K_eV": {"W": 0.0, "Ta": -2.73}, "in_equilibrium_with": ["the phases into which the crystal would decompose, in its place", "elemental W", "solid Ca₅Ta₄O₁₅ (structure by analogy)", "solid CaTa₂O₆ from the Materials Project", "solid CaWO₄ from the Materials Project"]}, "unpaired_electrons": {"+1": 0, "0": 1, "-1": 0, "-2": 1}, "capture_of_a_carrier": {"charge_before": 0, "captures": "hole", "zero_phonon_line_eV": 4.29, "relaxation_energy_eV": null, "mean_phonon_energy_meV": null, "huang_rhys_factor": null, "classical_barrier_to_nonradiative_capture_eV": null, "emission_peak_if_radiative_eV": null, "emission_width_at_300_K_eV": null}}, "structure": {"cell": {"a": 6.709, "b": 9.698, "c": 5.514, "beta": 100.68}, "sites": [["Ca", "4g", 0, 0.3122, 0], ["Ta", "4i", 0.255, 0, 0.3906], ["O", "2c", 0, 0, 0.5], ["O", "4i", 0.4345, 0, 0.707], ["O", "8j", 0.2265, 0.1588, 0.2055]], "relaxed_in": "r²SCAN", "starting_structure": "a calculated one from the Alexandria database"}, "ground_state": {"method": "r²SCAN", "program": "our DFT code", "energy_above_hull_meV_per_atom": 58, "magnetic_order": "none"}, "notes_on_the_results": {"notes": ["Aligned by the mean electrostatic potential, HSE06's valence-band top lies 0.72 eV below r²SCAN's, and its conduction-band bottom 0.41 eV above r²SCAN's, whose gap is 5.12 eV with the supercell's settings. These values leave out spin–orbit coupling, which narrows the ground state's gap by 0.05 eV. Unless it is said below, a deep level stays put while those edges move, so its depth changes by that edge's shift.", "The formation energies and levels are from single points in our DFT code with r²SCAN, at the same k-point, on the structures that VASP relaxed: the perfect cell's and the defect's at charges of +1, 0, −1, −2 and −3. The elements' energies are our DFT code's too, as the chemical potentials are. The structures, the spins, the orbitals that decide which states count and the relaxation that follows a capture are VASP's. So are r²SCAN's own gap and band edges above, and the energy by which the perfect crystal traps a carrier, which therefore compares only roughly with the energies here.", "At a charge of +1, it has 4 O at 1.78 to 1.84 Å, where Ta had 4 O at 1.84 to 1.93 Å. At a charge of 0, with one unpaired electron and 83% of the atoms' spin on one W, it has 5 O at 1.81 to 2.18 Å, where Ta had 5 O at 1.84 to 2.25 Å. At a charge of −1, it has 5 O at 1.82 to 2.14 Å, where Ta had 5 O at 1.84 to 2.25 Å, and lies 0.3 Å off the site. At a charge of −2, with one unpaired electron and 71% of the atoms' spin on one W, it has 5 O at 1.88 to 2.20 Å, where Ta had 5 O at 1.84 to 2.25 Å, and lies 0.3 Å off the site.", "These energies put the crystal 49 meV per atom above its competing phases of other formulas, so it is taken as level with them, which narrows the chemical potentials' range or fixes them.", "Where a closed shell's last filled and first empty orbitals lay close in energy and were at least partly localised, our DFT code relaxed it in r²SCAN both without spin and as a triplet. For the charge of −3, where they lay 0.03 eV apart, the triplet was then relaxed in VASP too, and there it puts an electron into the conduction band, and so isn't counted as a state of the defect; its total energy is 0.20 eV lower than the closed shell's. With the true, wider gap the defect might hold such a triplet, so the spin at −3 is unsure in r²SCAN. No state with opposed spins and no net moment was sought.", "For the charge of −3 the higher spin is passed over only for how its spread carriers are counted. With the true, wider gap the defect might hold them otherwise than in r²SCAN, and that spin might then be the lower. So the energy at a charge of −3 turns on that, and isn't settled.", "At a charge of 0 the defect can capture a hole from the valence-band top, which frees 4.29 eV. The energy that the atoms then give to phonons is too sensitive to the small forces that were left on the initial structure, so it isn't given, and nor is what follows from it. Any error in HSE06's gap passes into these energies. Transitions within W's own d or f shells weren't calculated. The hole is taken from its band's edge, though by this method it first traps itself in this crystal, by 0.75 eV, which would lower the zero-phonon line by as much.", "These numbers aren't settled, and are only for information. With the Fermi level at the valence-band top, the formation energy came out at 18.59 eV at a charge of −3.", "O₂ is taken as no richer than at 1000 K and 1 bar, and all else is at 0 K. With the Fermi level less than 3.49 eV above the valence-band top, or less than 0.33 eV below the conduction-band bottom, its energy is below zero, so it would form until it had pushed the Fermi level back.", "By this method, the last electron at a charge of −2 is bound hardly more deeply, if at all, than one that traps itself in the perfect crystal, which gains 0.74 eV with its self-interaction avoided. So it may belong or pass to the host, and that charge may not be stable. Each charge's spin was chosen at a k-point that splits degenerate levels, and in PBEsol unless another came close there or a triplet was run as above, so a higher one may be the true one. Only the nearest neighbours are listed, so longer bonds may be left out. In such a compound of Ta, HSE06's gap may be too wide as well as too narrow, and the levels' depths err with it. The edges' error also passes into the formation energies of charged states, and of those with a shallow or localised carrier.", "The remaining notes are on the crystal's structure and ground state.", "The crystal lies 58 meV per atom above another structure of this formula, one built by analogy with a form of Ca₂Nb₂O₇, in space group P2_1.", "Another structure of this formula, a measured one (COD 1001177) in space group Fd-3m, lies 42 meV per atom below the crystal."]}, "run_times": {"this_property": ["Our DFT code, r²SCAN single point (11 atoms, 60 k-points): 6 s on 4 vCPUs (AMD EPYC).", "Our DFT code, HSE06 single point with band energies (11 atoms, 30 k-points, bands at 7 k-points): 57 s on 16 vCPUs (AMD EPYC).", "Our DFT code, r²SCAN single point with band energies (11 atoms, 135 k-points, bands at 4 k-points): 7 s on 4 vCPUs (AMD EPYC).", "Our DFT code, r²SCAN DFPT Γ-point phonons, permittivity and Born charges with their ground state (11 atoms, 60 k-points, further k-points of its own for the field's response): 20 s on 16 vCPUs (AMD EPYC).", "pydefect, finite-size charge corrections, 26 runs: 2 to 3 s each on 4 vCPUs, summing to 73 s.", "Our DFT code, r²SCAN relaxation of a supercell's atoms, to compare its spins, 2 runs (66 atoms, 1 k-point, 4 steps): 4.8 min and 7.8 min (spin-polarised) on 4 vCPUs (Intel Xeon).", "Our DFT code, r²SCAN single point, 6 runs (66 atoms, 1 k-point): from 37 s (charged cell) to 2.5 min (spin-polarised, charged cell) on 4 vCPUs (Intel Xeon), summing to 8.2 min.", "Its runs, timed or not, include those on the perfect crystal, and any on an element, but not those behind its hull of competing phases."]}}